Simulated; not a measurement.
{"formula": "NaBaNpBr6", "space_group": "P-31c", "property": "relaxed structure and formation energy", "method": {"name": "r²SCAN+U (U = 1 eV on Np)", "program": "dft", "known_error": "On 18 oxides and halides of Np and Pu in our tests, each left out of the fit of its elements' energies, it missed measured formation enthalpies by 0.04 eV per atom on average, but, partly against estimated enthalpies, it put some halides 0.05 to 0.27 too low."}, "notes": ["A learned potential took the relaxation's first steps, and DFT finished it. No distortion of lower symmetry was looked for, except any that an order of spins or orbitals brings, so the crystal may be unstable against one.", "The values with spin–orbit coupling rest on a further run, with no atom moved and the spins started along c. All the others leave it out.", "The hull is built from a list of measured and predicted phases of these elements, in the same method. Most of those were relaxed by a learned potential and then loosely by DFT, which in a few left the potential's cell as it was.", "The energies of the metals with a U, and of O₂, F₂ and Cl₂, each have a shift that is fitted to measured formation enthalpies.", "In our tests on halides, partly against estimated enthalpies, the method favoured trivalent Np too much, by up to 0.25 eV per atom, which bears on the energy above the hull.", "The formation energy is relative to bcc Na, bcc Ba, Np's fitted energy and solid Br₂.", "Our list of phases has no other structure of this formula, so none was compared.", "The moments on neptunium are the spins alone, without the orbital moment, which opposes the spin and is usually as large or larger. The real moments on neptunium, and their order, may be quite different, or they may vanish.", "Neptunium has no stable isotope, so this crystal is radioactive.", "The formation energy isn't corrected for spin–orbit coupling.", "In our tests on NpO₂ and PuO₂, the gap in r²SCAN+U was 0.9 to 1.4 eV too narrow (against the measured gaps in McCleskey et al., J. Appl. Phys. 113, 013515, 2013).", "r²SCAN+U can choose the wrong magnetic order, or give one to a crystal that really has none."], "caution": "Some of these results are doubtful; see the notes after them.", "values": {"formation_energy_eV_per_atom": -2.084, "energy_above_hull_meV_per_atom": 44, "band_gap_eV": 2.81, "gap_is_direct": true, "least_direct_gap_eV": 2.81, "density_g_per_cm3": 4.28, "volume_Å3_per_atom": 37.8, "magnetic_order": "ferromagnetic", "kind_of_order_is_decided_in_this_method": false, "net_moment_μB_per_formula_unit": 4.0, "band_gap_with_spin_orbit_eV": 2.75, "dimensions_of_bonding": 3, "is_polar": false, "nearest_neighbours_Å": {"Np–Br": 2.91, "Na–Br": 2.96, "Ba–Br": 3.24}, "neighbours": {"Na": "6 Br at 2.96 Å [NaBr₆ octahedron, angles 85 to 94°]", "Ba": "6 Br at 3.24 Å [BaBr₆ octahedron]", "Np": "6 Br at 2.91 Å [NpBr₆ octahedron, angles 86 to 94°]", "Br": "1 Np at 2.91 Å, 1 Na at 2.96 Å and 1 Ba at 3.24 Å"}, "lowest_mixture_of_other_formulas": [{"formula": "NpBr3", "space_group": "P6_3/m", "share_of_atoms": 0.444, "formation_energy_eV_per_atom": -1.975, "structure_is_from": "the Materials Project"}, {"formula": "BaBr2", "space_group": "Pnma", "share_of_atoms": 0.333, "formation_energy_eV_per_atom": -2.547, "structure_is_from": "the Materials Project"}, {"formula": "NaBr", "space_group": "Fm-3m", "share_of_atoms": 0.222, "formation_energy_eV_per_atom": -1.807, "structure_is_from": "the Materials Project"}], "energy_above_that_mixture_meV_per_atom": 44}, "structure": {"cell": {"a": 7.474, "c": 14.063}, "sites": [["Na", "2c", "1/3", "2/3", 0.25], ["Ba", "2b", 0, 0, 0], ["Np", "2d", "2/3", "1/3", 0.25], ["Br", "12i", 0.0053, 0.3604, 0.6302]], "relaxed_in": "r²SCAN+U (U = 1 eV on Np)", "before_relaxation": {"source": "a calculated one from the Alexandria database", "space_group": "P-31c", "cell": {"a": 7.599, "c": 13.971}, "sites": [["Na", "2c", "1/3", "2/3", 0.25], ["Ba", "2b", 0, 0, 0], ["Np", "2d", "2/3", "1/3", 0.25], ["Br", "12i", 0.0102, 0.36, 0.6327]]}}, "notes_on_the_results": {"notes": ["Through its 6 Br, Na shares edges with 3 Np, and corners with 6 Ba. Through its 6 Br, Ba shares corners with 6 Na and 6 Np. Through its 6 Br, Np shares edges with 3 Na, and corners with 6 Ba.", "The magnetic order is undecided, since the lowest states are too close to rank with confidence. The spins lie 7.5 Å or more apart and hardly couple, so they would be paramagnetic at all but the lowest temperatures.", "The gap depends on the order: in r²SCAN+U and on the same k-points, another state, with opposed spins and no net moment, has a gap that is 0.06 eV wider.", "Occupations of the f shells' natural orbitals, out of 1 for each spin, with U = 1 eV on Np: Np, majority 1.00 × 4, 0.04 × 2, 0.01 and minority 0.03 × 3, 0.01 × 3, 0.00. These 5f orbitals are found without spin–orbit coupling, which would mix them, so the real states are combinations of them.", "The electrons with a U may settle in several states, and this is the lowest that a search found in this cell.", "The band gap is direct, at Γ. Both edges of the gap belong to the majority spin. The conduction bands are as low at M, to within 0.01 eV."]}, "run_times": {"relaxation_and_ground_state": ["The learned potential PET-OMat, first guess at the structure, which DFT may not use (18 atoms): 10 s on 4 vCPUs (AMD EPYC).", "r²SCAN+U single point, 8 runs (18 atoms, spin-polarised): from 38 s (12 k-points, light settings) to 93 s (18 k-points) on 4 vCPUs (Intel Xeon), summing to 8.6 min.", "r²SCAN+U single point, 4 runs (36 atoms, spin-polarised, light settings): from 32 s (9 k-points) to 92 s (16 k-points) on 16 vCPUs (Intel Xeon), summing to 3.6 min.", "r²SCAN+U search for the lowest filling of the orbitals, 2 runs (18 atoms, spin-polarised, light settings): 27 s (4 k-points) and 65 s (2×2×2 k-mesh) on 4 vCPUs (Intel Xeon).", "r²SCAN+U relaxation, 3 runs (18 atoms, spin-polarised): from 77 s to 3.0 min (both of those: 75 k-points, 2 steps) on 16 vCPUs (Intel Xeon), summing to 6.6 min.", "r²SCAN+U single point with band energies, 3 runs (18 atoms, spin-polarised): from 41 s (12 k-points, bands at 9 k-points) to 71 s (75 k-points, bands at 30 k-points) on 16 vCPUs (Intel Xeon), summing to 2.6 min.", "r²SCAN+U+SOC single point with band energies (18 atoms, 12 k-points, bands at 9 k-points): 1.9 min on 16 vCPUs (Intel Xeon).", "Together these used 4.6 vCPU-hours."]}}